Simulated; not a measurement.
{"formula": "Zr3Co2", "space_group": "C2/m", "property": "magnetic ground state among collinear orders", "method": {"name": "r²SCAN", "program": "dft", "known_error": "On metals of V to Ni other than oxides and halides in our tests, it told rightly whether a magnet has a net moment or is an antiferromagnet in 82 of 96, made strong magnets' net moments 14% too large on average, and gave moments to 13 of 22 that have no magnetic order. Its competing phases and elements may have used any of our builds. Put on one zero, their energies agreed within 0.13 meV per atom in nine of ten, but about one magnetic run in fifty ended in another state."}, "notes": ["The moments are spins alone, and a site's is that within a sphere whose radius is about 0.4 of its atom's shortest bond.", "A label such as Zr1 counts that element's sites, in the structure's order.", "The polarisation is averaged over about 0.1 eV.", "Moments that are too large can reverse the polarisation's sign, as they do in iron.", "r²SCAN puts the magnetic metals Cr, Fe and Co too low in energy beside many of their compounds, so one that has been made can seem unstable, most of all where that element is among its competing phases.", "In our tests r²SCAN made most magnetic metals' net moments too large, a few by over half. A weak moment can be several times too large, and even a large one may not be real."], "caution": "Some of these results are doubtful; see the notes after them.", "values": {"magnetic_order": "ferrimagnetic", "kind_of_order_is_decided_in_this_method": false, "net_moment_μB_per_formula_unit": 0.46, "magnetisation_T": 0.06, "site_moments_μB": {"Zr1": 0.05, "Zr2": 0.07, "Zr3": -0.03, "Co1": 1.0, "Co2": -0.77}, "spin_polarisation_at_fermi_level_percent": 11, "list_of_orders": [{"order": "the ground state's order (spins opposed in all of the Co1–Co2 pairs at 2.70 Å, none of the Co1–Co1 pairs at 2.71 Å and all of the Co1–Co2 pairs at 4.22 Å)", "energy_meV_per_magnetic_atom": 0}, {"order": "spins opposed in all of the Co1–Co2 pairs at 2.70 Å, all of the Co1–Co1 pairs at 2.71 Å and 2/3 of the Co1–Co2 pairs at 4.22 Å", "energy_meV_per_magnetic_atom": 3.0}, {"order": "spins opposed in none of the Co1–Co2 pairs at 2.70 Å, all of the Co1–Co1 pairs at 2.71 Å and all of the Co1–Co2 pairs at 4.22 Å", "energy_meV_per_magnetic_atom": 3.9}]}, "structure": {"cell": {"a": 12.945, "b": 3.217, "c": 9.011, "beta": 106.92}, "sites": [["Zr", "4i", 0.0953, 0, 0.1689], ["Zr", "4i", 0.3526, 0, 0.1209], ["Zr", "4i", 0.3662, 0, 0.4973], ["Co", "4i", 0.029, 0, 0.6573], ["Co", "4i", 0.247, 0, 0.7329]], "relaxed_in": "r²SCAN", "starting_structure": "a calculated one, made by putting other elements into a structure from the Materials Project or the Crystallography Open Database and relaxing it with the learned potential PET-OMat"}, "ground_state": {"method": "r²SCAN", "program": "dft", "energy_above_hull_meV_per_atom": 63}, "notes_on_the_results": {"notes": ["By their coarse meshes of k-points, the list's energies can be several meV off.", "The magnetic order is undecided, since the lowest states are too close to rank with confidence. One of them has opposed spins and no net moment, and the values are for another. Spins are opposed in all of the Co1–Co2 pairs at 2.70 Å and in none of the Co1–Co1 pairs at 2.71 Å.", "This is the lowest state found from 26 collinear starts. The list's distances and energies, per Co, are from rougher runs with fewer k-points, on the structure relaxed from parallel spins. Some spins of a parallel start turned over by themselves, so there is no relaxed parallel state to compare with. The list leaves out further states, from +5.4 up."]}}